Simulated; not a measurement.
{"formula": "GeSi2As3", "space_group": "C2/m", "property": "doping limits", "method": {"name": "r²SCAN+rVV10 supercells of the charged native defects, at one k-point, corrected for their size, and set against HSE06's band edges", "program": "VASP 6.6.1, with our DFT code for the band edges and the permittivity, and pydefect 0.10.1 for the correction", "known_error": "Where two crystals' limits differed by 0.75 eV or more, the one with the lower value had reached the higher measured carrier density in 26 of 26 p-type pairs, mostly against three oxides, and 36 of 47 n-type ones, and in wide gaps the limits can be too hopeful by 0.7 eV or more."}, "notes": ["The limits are from vacancies of Ge, Si and As; the vacancy of a whole Ge₂ group; interstitial Ge, Si and As; the antisites Ge on Si, Ge on As, Si on Ge, Si on As, As on Ge and As on Si. Net charges are in brackets, with any spin. The elements' usual charges are no guide here, so each is taken with its electrons paired at growing charges of both signs, up to one that is too great for it, and beyond 4 only as far as its ions' full charges lead. Unpaired electrons are tried where one of those states has a level for them. A listed state needn't be the defect's stable one anywhere in the gap, and at a high charge may include carriers that the host traps beside it. A defect that rebuilds its bonds in a way that wasn't calculated may cost less, which would make a limit too hopeful. No group was calculated as an interstitial. The supercell has 48 atoms, and its images lie 9.8 Å apart. There, at one mean-value k-point, away from Γ, VASP relaxed 238 defect structures with PBEsol, and then, with r²SCAN+rVV10, each defect's best at each charge that it held. A relaxation stops, often at its first step in the second functional, once it is predicted to gain under 4 meV more in the first or 8 meV in the second, and that gain is counted. One that runs out of steps may have up to 50 meV left. The size correction (after Kumagai and Oba) uses a static permittivity of 8.8 to 12.5 by axis.", "A limit is the Fermi level at which the first of these native defects costs nothing, and says nothing of whether a dopant dissolves or is shallow."], "caution": "The crystal's structure or ground state is in some doubt; see the notes after the results.", "values": {"host_band_gap_eV": 1.25, "p_type_limit_above_valence_band_eV": -0.45, "n_type_limit_below_conduction_band_eV": 0.02, "growth_for_these_limits": "the best for each doping"}, "structure": {"cell": {"a": 16.132, "b": 3.707, "c": 9.63, "beta": 105.05}, "sites": [["Ge", "4i", 0.0682, 0, 0.0923], ["Si", "4i", 0.262, 0, 0.7066], ["Si", "4i", 0.3683, 0, 0.582], ["As", "4i", 0.0388, 0, 0.3325], ["As", "4i", 0.3344, 0, 0.3269], ["As", "4i", 0.3426, 0, 0.9507]], "relaxed_in": "r²SCAN+rVV10", "starting_structure": "a calculated one from the Open Quantum Materials Database"}, "ground_state": {"method": "r²SCAN+rVV10", "program": "our DFT code", "energy_above_hull_meV_per_atom": 0, "magnetic_order": "none"}, "notes_on_the_results": {"notes": ["Aligned by the mean electrostatic potential, HSE06's valence-band top lies 0.15 eV below r²SCAN+rVV10's, and its conduction-band bottom 0.21 eV above r²SCAN+rVV10's, whose gap is 0.90 eV with the supercell's settings. The chemical potentials are bounded by the crystal's competing phases, calculated in our DFT code with r²SCAN+rVV10 at 0 K. Any lower form of its own formula is ignored.", "p-type limit: −0.45 eV, counted from the valence-band top into the gap, and so inside the band. Only with the Fermi level there would As on Si (+) cost nothing. This is in the growth that favours p-type doping most, with chemical potentials, counted from the elements at 0 K, of 0.00 eV for Ge, −0.11 eV for Si and −0.12 eV for As, in equilibrium with elemental Ge and solid SiAs (structure by analogy). The limit depends on how stable solid SiAs really is, for which only a predicted structure was used.", "In that growth, with the Fermi level at the valence-band top, the formation energies, in the order in which the donors would pin it, are 0.45 eV for As on Si (+), 0.54 eV for As on Ge (+), 1.63 eV for interstitial Ge (2+), 3.16 eV for interstitial As (3+), 2.50 eV for interstitial As (2+, spin 1/2), 2.57 eV for interstitial Si (2+), 1.33 eV for Ge on As (+), 1.61 eV for Si on As (+), 6.47 eV for interstitial Si (4+), 3.29 eV for the Si vacancy (2+), 3.68 eV for the Ge₂ vacancy (2+), 5.53 eV for interstitial Si (3+, spin 1/2), 1.98 eV for interstitial Ge (+, spin 1/2), 4.11 eV for the Ge vacancy (2+), 2.09 eV for interstitial As (+), 2.51 eV for the As vacancy (+), 2.68 eV for the Si vacancy (+, spin 1/2), 3.18 eV for the Ge₂ vacancy (+, spin 1/2), 3.44 eV for interstitial Si (+, spin 1/2) and 3.70 eV for the Ge vacancy (+, spin 1/2). Where a defect costs more at a greater charge, by these energies it never takes that charge with the Fermi level in the gap. As on Si (+) has 1 Si at 2.42 Å and 3 As at 2.45 to 2.49 Å, where Si had 1 Si at 2.33 Å and 3 As at 2.38 Å.", "n-type limit: 0.02 eV, counted from the conduction-band bottom into the gap. With the Fermi level there, Ge on As (−) costs nothing. By HSE06's edges that is too near the edge to tell whether n-type doping is hindered. This is in the growth that favours n-type doping most, with chemical potentials, counted from the elements at 0 K, of −0.03 eV for Ge, −0.15 eV for Si and −0.08 eV for As, in equilibrium with solid GeAs from the Materials Project and solid SiAs₂ from the Materials Project.", "In that growth, with the Fermi level at the conduction-band bottom, the formation energies, in the order in which the acceptors would pin it, are −0.02 eV for Ge on As (−), 0.43 eV for Si on As (−), 0.93 eV for the Si vacancy (2−), 1.88 eV for the Ge vacancy (4−), 1.43 eV for the As vacancy (3−), 1.57 eV for the Ge vacancy (3−, spin 1/2), 1.25 eV for the As vacancy (2−, spin 1/2), 3.81 eV for the Ge₂ vacancy (5−, spin 1/2), 3.22 eV for the Ge₂ vacancy (4−, spin 1), 4.88 eV for the Ge₂ vacancy (6−), 1.65 eV for the Ge vacancy (2−), 3.09 eV for the Ge₂ vacancy (3−, spin 1/2), 2.22 eV for the Ge₂ vacancy (2−), 1.12 eV for As on Ge (−), 1.27 eV for the As vacancy (−), 1.28 eV for As on Si (−), 2.61 eV for interstitial Ge (2−), 5.48 eV for interstitial Si (4−), 2.82 eV for interstitial Si (2−), 4.55 eV for interstitial As (3−), 1.64 eV for the Si vacancy (−, spin 1/2), 2.06 eV for interstitial As (−), 2.30 eV for the Ge vacancy (−, spin 3/2), 2.69 eV for interstitial Si (−, spin 1/2), 2.90 eV for interstitial Ge (−, spin 1/2) and 3.11 eV for the Ge₂ vacancy (−, spin 1/2). Where a defect costs more at a greater charge, by these energies it never takes that charge with the Fermi level in the gap. Ge on As (−) has 1 Si at 2.43 Å and 2 Ge at 2.49 Å, where As had 1 Si at 2.37 Å and 2 Ge at 2.45 Å, and lies 0.3 Å off the site.", "The Ge vacancy (4+), the Ge vacancy (3+), the Si vacancy (4+), the Si vacancy (3+), the As vacancy (3+), the As vacancy (2+), the Ge₂ vacancy (4+), the Ge₂ vacancy (3+), interstitial Ge (4+), interstitial Ge (3+), Ge on Si (2+), Ge on Si (+), Ge on As (3+), Ge on As (2+), Si on Ge (2+), Si on Ge (+), Si on As (3+), Si on As (2+), As on Ge (3+), As on Ge (2+), As on Si (3+) and As on Si (2+) are left out, since each doesn't hold that charge here, and takes electrons from the valence band or from distant atoms. The Si vacancy (4−), the Si vacancy (3−), the Ge₂ vacancy (8−), the Ge₂ vacancy (7−), interstitial Ge (4−), interstitial Ge (3−), interstitial Si (3−), interstitial As (2−), Ge on Si (2−), Ge on Si (−), Ge on As (3−), Ge on As (2−), Si on Ge (2−), Si on Ge (−), Si on As (3−), Si on As (2−), As on Ge (3−), As on Ge (2−), As on Si (3−) and As on Si (2−) are left out, since each doesn't hold that charge here, and gives electrons to the conduction band or to distant atoms. Whether a defect holds a charge was tested only in PBEsol or r²SCAN, so a state that is left out might be held with the Fermi level between r²SCAN's band edge and HSE06's. Both limits lie beyond r²SCAN's own band edges, so such a state could pin the Fermi level sooner. A hole or an electron in a wide orbital that is made of a band's own states is taken to move with that band's edge from r²SCAN to HSE06. The formation energies above include that change, which is 0.30 eV for the Ge vacancy (2+), 0.30 eV for the Ge vacancy (+, spin 1/2), 0.59 eV for the Si vacancy (2+), 0.30 eV for the Si vacancy (+, spin 1/2), 0.30 eV for the As vacancy (+), 0.30 eV for the Ge₂ vacancy (2+), 0.15 eV for the Ge₂ vacancy (+, spin 1/2), 0.21 eV for interstitial Si (+, spin 1/2), 0.30 eV for Ge on As (+), 0.30 eV for Si on As (+), 0.15 eV for the Ge₂ vacancy (−, spin 1/2), 0.41 eV for interstitial Si (4−), 0.21 eV for interstitial Si (−, spin 1/2) and 0.41 eV for interstitial As (3−).", "The remaining notes are on the crystal's structure and ground state.", "At its size, the gap in r²SCAN+rVV10 is typically 20 to 40% too narrow, by our tests, and can be under half the real one."]}, "run_times": {"this_property": ["Our DFT code, r²SCAN single point, 2 runs (12 atoms): 7 s (36 k-points) and 13 s (144 k-points) on 4 vCPUs (AMD EPYC).", "Our DFT code, r²SCAN single point with band energies (12 atoms, 36 k-points, bands at 90 k-points): 5 s on 16 vCPUs (AMD EPYC).", "Our DFT code, r²SCAN single point with band energies, 2 runs (12 atoms, 36 k-points): 13 s (bands at 32 k-points) and 16 s (bands at 45 k-points) on 4 vCPUs (AMD EPYC).", "Our DFT code, HSE06 single point with band energies (12 atoms, 60 k-points, bands at 4 k-points): 2.5 min on 16 vCPUs (AMD EPYC).", "Our DFT code, r²SCAN single point with band energies (12 atoms, 81 k-points, bands at 4 k-points): 12 s on 4 vCPUs (AMD EPYC).", "Our DFT code, r²SCAN DFPT Γ-point phonons, permittivity and Born charges with their ground state (12 atoms, 96 k-points, further k-points of its own for the field's response): 1.9 min on 16 vCPUs (AMD EPYC).", "pydefect, finite-size charge corrections, 288 runs: 2 to 6 s each on 4 vCPUs, summing to 12 min.", "Its runs, timed or not, include those on the perfect crystal, and any on an element, but not those behind its hull of competing phases."]}}